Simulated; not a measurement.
{"formula": "Ag2CdSnSeS3", "space_group": "Cm", "property": "surface energy and band edges", "of": {"face": "(1 1 -2)", "terminations": ["half a plane of Ag, with S at 0.48 Å beneath it as cut", "half a plane of Ag, with Se at 0.32 Å beneath it as cut"]}, "method": {"name": "r²SCAN+rVV10 on a slab", "program": "dft"}, "notes": ["The cut leaves half of one plane on each side, and a face that ends in a whole plane can have very different values.", "The cut breaks 4.1 Ag–S (2.51 to 2.53 Å), 2.5 Ag–Se (2.67 Å), 1.6 Cd–S (2.55 Å) and 1.6 Sn–S (2.42 Å) bonds per nm², for the two new faces together.", "The slab's two sides differ, so its energy and stress are their means, and any pair of numbers is in the order of the terminations.", "The slab is bare and stoichiometric. A learned potential (PET-OMat) chose its cut.", "The values leave out spin–orbit coupling.", "The remaining notes are on the crystal's structure and ground state.", "r²SCAN+rVV10 puts Cu's and Ag's filled d levels too high, so such a compound's gap is typically 0.6 to 1.1 eV too narrow, and can close."], "caution": "Some of these results are doubtful; see the notes after them.", "values": {"mean_surface_energy_J_per_m2": null, "ionisation_energy_eV": null, "electron_affinity_eV": null}, "structure": {"cell": {"a": 8.214, "b": 8.092, "c": 7.252, "beta": 124.16}, "sites": [["Ag", "4b", 0, 0.2295, 0], ["Cd", "2a", 0.4849, 0, 0.481], ["Sn", "2a", 0.9853, 0, 0.4856], ["Se", "2a", 0.3576, 0, 0.7452], ["S", "2a", 0.8603, 0, 0.7182], ["S", "4b", 0.3681, 0.261, 0.2417]], "relaxed_in": "r²SCAN+rVV10", "starting_structure": "a calculated one from the Open Quantum Materials Database", "slab": {"atoms": 96, "thickness_A": 19.7, "surface_cell": {"a": 10.89, "b": 11.53, "gamma": 75.5}}}, "ground_state": {"method": "r²SCAN+rVV10", "program": "dft", "energy_above_hull_meV_per_atom": 23, "magnetic_order": "none"}, "notes_on_the_results": {"notes": ["As cut, the slab has an electric field inside, from a polar cut or from charge that passes between its sides, and it wasn't relaxed. Another termination of this face needn't have one. Such a field tilts a slab's levels, and makes its energy depend on its thickness. So its figures are unreliable, and none is given as a value."], "on_the_method": {"known_error": "None applies, since it gives no value."}}, "run_times": {"this_property": ["The learned potential PET-OMat, first guess at the structure, which DFT may not use (8 atoms): 15 s on 4 vCPUs (Intel Xeon).", "The learned potential PET-OMat, screening and relaxations of candidate slabs, 4 runs (at most 128 atoms): from 34 s (1 face) to 3.3 min (14 faces) on 16 vCPUs (Intel Xeon), summing to 5.7 min.", "r²SCAN+rVV10 single point, 18 runs: from 19 s (16 atoms, 99 k-points) to 8.0 min (96 atoms, 25 k-points, cell with vacuum) on 16 vCPUs (AMD EPYC), summing to 35 min.", "r²SCAN+rVV10 single point, 4 runs (8 atoms): from 18 s (150 k-points) to 33 s (165 k-points) on 4 vCPUs (AMD EPYC), summing to 1.8 min.", "r²SCAN+rVV10 relaxation in a fixed cell, 5 runs (cell with vacuum): from 47 s (24 atoms, 16 k-points, 5 steps) to 1.9 min (48 atoms, 12 k-points, 7 steps) on 16 vCPUs (AMD EPYC), summing to 6.6 min.", "r²SCAN+rVV10 single point with band energies, 2 runs (48 atoms, 15 k-points, bands at 22 k-points, cell with vacuum): 1.8 to 2.2 min each on 16 vCPUs (AMD EPYC).", "r²SCAN+rVV10 single point with band energies, 2 runs (8 atoms, bands at 1 k-point): 12 s (75 k-points) and 15 s (100 k-points) on 4 vCPUs (AMD EPYC).", "HSE06 single point with band energies (8 atoms, 75 k-points, bands at 1 k-point): 32 s on 16 vCPUs (AMD EPYC).", "HSE06 single point, 2 runs (32 atoms, 6 k-points, cell with vacuum): 15 to 16 min each on 16 vCPUs (AMD EPYC).", "Together these used 22 vCPU-hours.", "These runs were for 6 cuts of its faces together."]}}